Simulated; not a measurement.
{"formula": "Sr2SiO4", "space_group": "Fddd", "property": "spin–orbit splittings at the band edges", "method": {"name": "r²SCAN with spin–orbit coupling", "program": "dft", "known_error": "In our tests on 11 semiconductors with no atom heavier than tellurium, r²SCAN's split-off energies were typically 5% under the measured ones (in Carrier and Wei, arXiv:cond-mat/0403409), while its gaps are usually too narrow, and its spin splittings have had only one test against measurement (Sakano et al., arXiv:1205.3005)."}, "notes": ["The bands, and so the gap, were made self-consistent with spin–orbit coupling, with no atom moved.", "The crystal has an inversion, which with time reversal keeps every level twofold, so no band's spins are split.", "Coordinates of k are in the reciprocal axes of the conventional cell.", "The remaining notes are on the crystal's structure and ground state.", "The gap in r²SCAN is typically 20 to 30% too narrow, by our tests."], "caution": "The crystal's structure or ground state is in some doubt; see the notes after the results.", "values": {"r²SCAN_gap_without_the_coupling_eV": 4.65, "r²SCAN_gap_with_the_coupling_eV": 4.65, "valence_top_at": "near k = (0.58, 0.01, 0.01)", "conduction_bottom_at": "Γ", "valence_spin_splitting_meV": 0, "valence_spin_splitting_coefficient_α_eV_Å": 0, "conduction_spin_splitting_meV": 0, "conduction_spin_splitting_coefficient_α_eV_Å": 0}, "structure": {"origin_choice": 2, "cell": {"a": 6.404, "b": 10.188, "c": 12.957}, "sites": [["Sr", "16f", 0.125, 0.4396, 0.125], ["Si", "8a", 0.125, 0.125, 0.125], ["O", "32h", 0.026, 0.2762, 0.4422]], "relaxed_in": "r²SCAN", "starting_structure": "a calculated one from the Open Quantum Materials Database"}, "ground_state": {"method": "r²SCAN", "program": "dft", "energy_above_hull_meV_per_atom": 53, "magnetic_order": "none"}, "notes_on_the_results": {"notes": ["Without the coupling, neither edge is a threefold level that lies clear of the other bands, so no split-off energy is given.", "The remaining notes are on the crystal's structure and ground state.", "The crystal lies 53 meV per atom above another structure of this formula, one from the Materials Project in space group P2_1/c."]}, "run_times": {"this_property": ["r²SCAN+SOC single point with band energies (14 atoms, 45 k-points, with a search for the band edges over many further k-points): 15 s on 16 vCPUs (AMD EPYC)."]}}